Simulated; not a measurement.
{"formula": "Ba5Sn4", "space_group": "C2/m", "property": "Bader charges", "method": {"name": "r²SCAN, with Bader's analysis of the density", "program": "our DFT code", "known_error": "In our tests on over 100 crystals, our DFT code's and VASP's mean charges of an element differed by 0.01 e in the median, and by about 0.3 e at most, in perchlorates, where our DFT code's match a calculation with all the electrons."}, "notes": ["Sites are numbered by element in the order of the structure's list, and are given only where an element's atoms differ by 0.05 e or more.", "A Bader charge is not an oxidation state: in a salt it's usually smaller, and in an alloy it also counts how the atoms share the space.", "Our own script averages the atoms' charges, and gives any maximum of the density on a bond between two like atoms of a non-metal or metalloid to those atoms.", "Electrons between the atoms, as in an electride, count as an atom's unless the density has a maximum there.", "The values leave out spin–orbit coupling."], "values": {"mean_charges_e": {"Ba": 1.15, "Sn": -1.44}, "charges_of_unlike_sites_e": {"Ba1": 1.11, "Ba2": 1.18, "Ba3": 1.14, "Sn1": -1.21, "Sn2": -1.67}, "mean_basin_volumes_Å3": {"Ba": 33.5, "Sn": 50.8}}, "structure": {"cell": {"a": 12.44, "b": 5.437, "c": 11.889, "beta": 112.76}, "sites": [["Ba", "2a", 0, 0, 0], ["Ba", "4i", 0.0963, 0, 0.3964], ["Ba", "4i", 0.2439, 0, 0.8242], ["Sn", "4i", 0.3882, 0, 0.3881], ["Sn", "4i", 0.4473, 0, 0.1686]], "relaxed_in": "r²SCAN", "starting_structure": "a calculated one from the Alexandria database"}, "ground_state": {"method": "r²SCAN", "program": "our DFT code", "energy_above_hull_meV_per_atom": 27, "magnetic_order": "none"}, "run_times": {"this_property": ["Our DFT code, r²SCAN single point with Bader charges (9 atoms, 240 k-points): 17 s on 16 vCPUs (AMD EPYC)."]}}